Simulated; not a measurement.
{"material": "amorphous SiO₂/largely crystalline HfO₂ with an oxide layer of 75% Li and 25% W", "family": "dipole layers between amorphous silica and largely crystalline hafnia", "design": {"dopant": "Li", "codopant": "W", "share": 25}, "added_cations_1e14_per_cm2": {"Li": 5.44, "W": 1.81}, "method": "Learned potentials made this structure. NEP89 quenched the two films, and PET-MAD relaxed them, and then, with every mass set to 25 u, melted the middle of the stack at 5000 K, held it at 3200 K for 4.5 ps, cooled it to 1400 K in 9 ps and then to 100 K, and relaxed it. r²SCAN at 500 eV (PAW, Γ point, dipole correction) then relaxed it for up to 12 steps, towards 0.12 eV/Å. Atoms tagged 0 stayed where the potentials put them, and those tagged 2 moved as one body. The undoped stacks' and crystalline oxides' values were calculated beforehand in the DFT code, with the same PAW files. A threshold shift is the vacuum step of a blank, which is the same stack with a layer of HfO₂, less this stack's.", "check_against_measurements": "This method missed its check: for six elements, differences between mean shifts were 0.32 V off, where 0.25 was allowed and predicting no change gives 0.44. That supports a large change's direction, and not its size. The other quantities are unchecked. No measured shift was compared for Li. No measured shift was compared for W.", "limits": "There is no silicon channel, gate metal or fixed charge, and the layer was put at the interface by hand. The potentials have no explicit long-range electrostatics. PET-MAD's energies favour large dipoles more than r²SCAN's do, so it probably exaggerates differences between layers. The slab's free faces can set its gap. The melt's height is fixed by an assumed volume for each oxide, which the added thickness mostly repeats.", "note": "This is one small glass. Its step scatters from glass to glass by 0.6 to 1.2 V, depending on the layer, so only the mean of many is a prediction. A state's shares are as the DFT code divides it among the atoms, and another division would give other shares.", "zero_of_the_shifts": "The blank only adds HfO₂ to HfO₂, which should shift nothing, yet its vacuum step lies 0.26 ± 0.05 V from that of the stack with no layer, for an unknown cause. So the zero of these shifts is unsure by about that much, and those from the blank were mostly more negative than the measured ones.", "threshold_shift_of_all_cells_V": {"mean": -0.741, "standard_error": 0.079, "cells": 127, "mean_from_the_stack_with_no_layer": -0.474}, "r2SCAN": {"vacuum_step_hafnia_less_silica_eV": 0.586, "slab_gap_eV": 2.826, "highest_filled_state_shares": {"Si": 0.0, "O": 0.95, "Hf": 0.05, "Li": 0.0, "W": 0.0}, "lowest_empty_state_shares": {"Si": 0.0, "O": 0.38, "Hf": 0.04, "Li": 0.01, "W": 0.57}, "threshold_shift_V": -1.979, "largest_force_left_eV_per_angstrom": 0.112, "dopants": {"Li": {"effective_coordination_number": 2.92, "oxygen_bond_angstrom": 1.941, "share_of_its_oxygens_on_Si": 0.53, "share_of_its_oxygens_on_Hf": 0.41}, "W": {"effective_coordination_number": 4.81, "oxygen_bond_angstrom": 1.867, "share_of_its_oxygens_on_Si": 0.0, "share_of_its_oxygens_on_Hf": 0.67}}, "Si_O_Si_bridges": 46, "oxygens_on_one_Si": 5, "O_O_bonds": 0}, "structure_from_the_learned_potentials": {"cell_angstrom": [10.5, 10.5, 28.0], "elements": "Si O O O O O O O O O Si Si O Si O O O O O Si O O Si Si Si O O Si O O O O O Si Si Si Si O O O Si O Si O O Si O Si O O O O O O O Si Si O O Si O Si Si O O Si O O O O O Si Hf Hf O Hf Hf O O O Hf O Hf O O O O O O O O O O O Hf Hf O O O O O O O O O O O Hf O O O Hf O Hf Hf O Hf O O Hf O Hf Hf O O Hf O O Hf O O Hf Hf O Hf O O O Hf O Hf O O Hf O O Li O O O Li W Li Li Li O Li W O O O", "tags": "01001000000011111010000110011010001111010101011010101011001001100001111011121212221222222221112211222112122112121211121212221112211121211112122111111111111111111", "positions_angstrom": [[1.001, 0.464, 6.159], [0.892, 9.185, 9.866], [0.733, 9.462, 5.532], [10.414, 1.648, 5.817], [2.838, 8.835, 11.782], [9.079, 9.995, 8.496], [3.467, 5.588, 7.371], [7.79, 6.24, 5.171], [2.524, 7.428, 5.546], [0.857, 7.606, 7.484], [3.625, 1.691, 6.622], [9.263, 5.832, 5.753], [10.0, 2.06, 12.421], [3.591, 2.091, 11.694], [7.081, 8.402, 14.212], [9.331, 10.236, 16.287], [5.9, 6.963, 9.56], [1.061, 4.887, 7.72], [0.602, 10.16, 12.265], [0.24, 6.236, 8.113], [2.949, 3.075, 7.109], [9.174, 3.035, 7.85], [0.988, 7.881, 5.881], [7.882, 4.452, 11.219], [2.821, 4.773, 10.945], [4.939, 6.402, 5.222], [7.831, 2.153, 5.793], [0.521, 1.158, 11.609], [10.433, 6.487, 9.641], [4.55, 7.909, 7.303], [4.547, 1.583, 10.41], [6.599, 3.22, 7.85], [0.977, 0.293, 7.764], [2.572, 4.368, 7.983], [8.621, 2.352, 13.28], [0.076, 10.345, 9.033], [0.063, 6.152, 11.234], [6.407, 5.258, 11.46], [10.41, 6.859, 5.161], [3.818, 6.031, 10.874], [3.802, 6.824, 6.338], [7.762, 2.771, 10.343], [9.294, 2.764, 6.227], [8.041, 4.878, 9.511], [5.089, 1.95, 5.955], [5.399, 6.397, 10.969], [2.757, 4.052, 9.512], [7.906, 3.385, 8.827], [2.05, 1.659, 11.416], [3.947, 0.714, 7.856], [5.3, 7.725, 11.905], [9.305, 6.053, 7.378], [10.396, 1.05, 10.103], [6.349, 5.993, 7.333], [1.338, 5.155, 11.442], [4.44, 9.122, 11.593], [7.565, 9.588, 8.826], [6.233, 4.165, 5.396], [0.493, 7.554, 11.933], [6.339, 5.727, 5.726], [6.504, 0.295, 8.601], [4.901, 0.464, 9.19], [1.242, 8.916, 11.442], [2.498, 0.951, 5.711], [7.126, 8.416, 7.807], [6.422, 2.822, 6.263], [9.533, 4.225, 5.501], [9.145, 5.557, 11.631], [4.574, 9.576, 10.005], [3.574, 3.716, 11.861], [7.547, 9.284, 10.407], [5.906, 7.376, 8.038], [10.222, 1.458, 16.141], [7.582, 0.18, 17.384], [3.662, 6.79, 18.875], [8.829, 6.926, 22.41], [3.478, 5.404, 17.326], [1.826, 8.18, 20.826], [9.208, 5.871, 18.013], [1.829, 0.206, 21.021], [3.578, 9.592, 21.31], [5.328, 8.18, 20.828], [5.762, 0.962, 14.08], [0.081, 5.776, 22.834], [3.578, 2.969, 22.781], [8.828, 5.454, 21.024], [0.078, 8.216, 22.783], [5.327, 2.93, 20.825], [7.074, 2.968, 22.78], [7.078, 8.219, 22.786], [3.58, 0.529, 22.834], [5.046, 3.757, 17.057], [3.562, 4.172, 19.136], [5.286, 8.93, 17.082], [3.578, 4.341, 21.31], [0.078, 9.591, 21.312], [2.301, 3.714, 16.891], [5.89, 1.094, 18.058], [0.079, 2.968, 22.779], [7.077, 0.529, 22.839], [1.829, 2.931, 20.825], [5.393, 6.308, 16.885], [2.377, 9.471, 16.997], [3.579, 5.778, 22.837], [3.921, 4.755, 15.097], [8.827, 8.18, 20.828], [5.33, 0.205, 21.02], [8.669, 7.636, 18.639], [4.425, 7.982, 14.869], [5.327, 5.455, 21.021], [3.476, 1.612, 18.675], [7.078, 9.591, 21.314], [0.065, 8.555, 18.891], [1.83, 6.926, 22.408], [1.786, 2.858, 18.693], [0.11, 3.939, 19.162], [5.418, 7.755, 18.793], [8.827, 0.204, 21.025], [4.128, 1.207, 15.743], [5.329, 1.676, 22.408], [6.285, 6.037, 14.621], [8.828, 1.677, 22.41], [5.328, 6.926, 22.41], [7.077, 5.78, 22.834], [0.818, 1.482, 17.787], [5.216, 2.791, 18.809], [3.691, 9.356, 19.195], [0.079, 0.529, 22.835], [1.829, 1.678, 22.408], [2.084, 6.78, 16.941], [6.996, 6.769, 19.28], [2.003, 8.158, 18.489], [7.077, 4.342, 21.31], [1.323, 1.984, 14.947], [0.079, 4.342, 21.309], [6.651, 0.149, 15.604], [6.948, 3.917, 19.188], [7.48, 1.189, 12.961], [8.726, 3.974, 18.328], [1.831, 5.456, 21.018], [3.053, 2.77, 15.18], [3.574, 8.22, 22.78], [8.827, 2.93, 20.826], [3.985, 0.057, 17.475], [7.992, 3.712, 12.68], [6.032, 3.031, 14.602], [4.347, 6.246, 14.008], [7.592, 4.356, 16.475], [5.2, 10.094, 12.617], [8.638, 1.999, 17.535], [7.615, 0.896, 11.027], [6.05, 4.486, 15.645], [8.233, 6.584, 8.972], [2.674, 8.15, 15.708], [8.629, 8.878, 15.28], [7.66, 8.057, 16.758], [7.03, 8.838, 12.241], [6.086, 7.802, 15.573], [7.301, 9.437, 19.028], [9.005, 2.399, 14.814], [3.976, 1.795, 13.24]]}, "structure_after_r2SCAN": {"cell_angstrom": [10.5, 10.5, 28.0], "elements": "Si O O O O O O O O O Si Si O Si O O O O O Si O O Si Si Si O O Si O O O O O Si Si Si Si O O O Si O Si O O Si O Si O O O O O O O Si Si O O Si O Si Si O O Si O O O O O Si Hf Hf O Hf Hf O O O Hf O Hf O O O O O O O O O O O Hf Hf O O O O O O O O O O O Hf O O O Hf O Hf Hf O Hf O O Hf O Hf Hf O O Hf O O Hf O O Hf Hf O Hf O O O Hf O Hf O O Hf O O Li O O O Li W Li Li Li O Li W O O O", "tags": "01001000000011111010000110011010001111010101011010101011001001100001111011121212221222222221112211222112122112121211121212221112211121211112122111111111111111111", "positions_angstrom": [[1.001, 0.464, 6.159], [0.888, 9.14, 9.841], [0.733, 9.462, 5.532], [10.414, 1.648, 5.817], [2.86, 8.771, 11.712], [9.079, 9.995, 8.496], [3.467, 5.588, 7.371], [7.79, 6.24, 5.171], [2.524, 7.428, 5.546], [0.857, 7.606, 7.484], [3.625, 1.691, 6.622], [9.263, 5.832, 5.753], [10.16, 2.127, 12.332], [3.684, 2.017, 11.648], [7.239, 8.051, 13.975], [9.552, 9.754, 15.97], [5.964, 6.895, 9.539], [1.061, 4.887, 7.72], [0.636, 10.132, 12.236], [0.24, 6.236, 8.113], [2.949, 3.075, 7.109], [9.174, 3.035, 7.85], [0.988, 7.881, 5.881], [7.917, 4.377, 11.236], [2.828, 4.695, 10.934], [4.939, 6.402, 5.222], [7.831, 2.153, 5.793], [0.622, 1.132, 11.576], [10.456, 6.46, 9.647], [4.55, 7.909, 7.303], [4.635, 1.563, 10.357], [6.599, 3.22, 7.85], [0.977, 0.293, 7.764], [2.572, 4.368, 7.983], [8.76, 2.224, 13.214], [0.085, 10.321, 9.031], [0.083, 6.112, 11.243], [6.417, 5.156, 11.451], [10.41, 6.859, 5.161], [3.852, 5.92, 10.764], [3.802, 6.824, 6.338], [7.775, 2.73, 10.317], [9.294, 2.764, 6.227], [8.066, 4.858, 9.522], [5.089, 1.95, 5.955], [5.424, 6.292, 10.919], [2.724, 3.983, 9.499], [7.906, 3.385, 8.827], [2.17, 1.536, 11.328], [3.947, 0.714, 7.856], [5.297, 7.623, 11.819], [9.305, 6.053, 7.378], [10.45, 1.028, 10.086], [6.349, 5.993, 7.333], [1.367, 5.128, 11.447], [4.466, 9.019, 11.508], [7.565, 9.588, 8.826], [6.233, 4.165, 5.396], [0.503, 7.525, 11.929], [6.339, 5.727, 5.726], [6.504, 0.295, 8.601], [4.913, 0.433, 9.168], [1.258, 8.88, 11.42], [2.498, 0.951, 5.711], [7.126, 8.416, 7.807], [6.422, 2.822, 6.263], [9.533, 4.225, 5.501], [9.167, 5.515, 11.637], [4.574, 9.518, 9.926], [3.578, 3.637, 11.849], [7.558, 9.243, 10.383], [5.906, 7.376, 8.038], [10.431, 0.981, 15.889], [7.838, -0.336, 17.173], [3.908, 6.229, 18.68], [9.088, 6.245, 22.192], [3.677, 4.872, 17.16], [2.085, 7.499, 20.608], [9.551, 5.312, 17.838], [2.088, -0.476, 20.802], [3.837, 8.911, 21.091], [5.587, 7.499, 20.61], [5.965, 0.686, 14.006], [0.341, 5.095, 22.615], [3.837, 2.288, 22.562], [9.088, 4.772, 20.806], [0.338, 7.535, 22.564], [5.586, 2.248, 20.606], [7.334, 2.287, 22.562], [7.337, 7.537, 22.567], [3.839, -0.152, 22.616], [5.283, 3.282, 16.904], [3.791, 3.563, 18.942], [5.6, 8.444, 16.836], [3.838, 3.66, 21.091], [0.338, 8.91, 21.094], [2.485, 3.21, 16.73], [6.149, 0.539, 17.851], [0.338, 2.286, 22.56], [7.337, -0.152, 22.621], [2.088, 2.25, 20.606], [5.606, 5.82, 16.693], [2.651, 8.903, 16.77], [3.838, 5.097, 22.618], [4.122, 4.305, 14.988], [9.087, 7.499, 20.61], [5.59, -0.476, 20.802], [8.937, 7.059, 18.422], [4.629, 7.452, 14.667], [5.586, 4.774, 20.803], [3.73, 1.029, 18.454], [7.337, 8.91, 21.096], [0.319, 8.042, 18.72], [2.089, 6.244, 22.19], [2.035, 2.242, 18.489], [0.368, 3.303, 18.957], [5.69, 7.186, 18.555], [9.087, -0.477, 20.807], [4.348, 0.744, 15.546], [5.588, 0.995, 22.19], [6.544, 5.599, 14.445], [9.087, 0.995, 22.191], [5.587, 6.245, 22.192], [7.336, 5.098, 22.616], [1.106, 0.907, 17.469], [5.464, 2.222, 18.602], [3.974, 8.774, 18.957], [0.338, -0.153, 22.616], [2.089, 0.996, 22.189], [2.277, 6.237, 16.758], [7.255, 6.17, 18.998], [2.254, 7.605, 18.28], [7.336, 3.661, 21.091], [1.524, 1.523, 14.664], [0.339, 3.66, 21.09], [6.922, -0.213, 15.404], [7.206, 3.304, 18.982], [7.692, 1.018, 12.84], [8.992, 3.43, 18.158], [2.09, 4.774, 20.799], [3.221, 2.321, 15.031], [3.834, 7.538, 22.561], [9.087, 2.249, 20.607], [4.23, -0.501, 17.262], [8.082, 3.598, 12.665], [6.274, 2.671, 14.468], [4.592, 5.704, 13.877], [7.83, 3.933, 16.351], [5.306, 9.952, 12.49], [8.908, 1.467, 17.34], [7.653, 0.835, 10.976], [6.286, 4.094, 15.554], [8.228, 6.59, 9.055], [2.878, 7.577, 15.498], [8.888, 8.334, 15.018], [7.928, 7.469, 16.463], [7.061, 8.733, 12.153], [6.32, 7.342, 15.328], [7.552, 8.826, 18.778], [9.222, 2.161, 14.728], [4.161, 1.655, 13.128]]}, "run_times": ["melt and quench of 2 cells with the learned potential PET-MAD, 64 runs (161 atoms): 2,930 to 5,419 s each on 4 vCPUs (AMD EPYC, Intel Xeon).", "r²SCAN relaxation, 127 runs (161 atoms): 95 to 744 s each on 16 vCPUs (AMD EPYC, Intel Xeon).", "HSE06 single point, 4 runs (161 atoms): 447 to 603 s each on 16 vCPUs (AMD EPYC, Intel Xeon)."]}